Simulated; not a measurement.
{"formula": "Sr11In7", "space_group": "Fm-3m", "property": "phonon spectrum", "method": {"name": "harmonic phonons by finite displacements in r²SCAN", "program": "The DFT code for the forces and phonopy 4.13 for the interpolation, with our own scripts for the force constants and sums", "known_error": "In our tests on crystals that r²SCAN makes magnetic metals, the highest optical frequency at Γ, without any longitudinal shift, was typically 4% from the measured one and at worst 19% (12 crystals), but it gave a stable ferromagnet (hcp Co) a large imaginary mode in two programs."}, "notes": ["Its magnetic state has less symmetry than its space group, as has any distortion that comes with it, which can split modes, and where it makes two kinds of one named point, the softer is listed.", "The electrons are smeared by 0.15 eV, which weakens any anomaly that comes from the Fermi surface.", "The sums over the modes are given whether or not the crystal survives to each temperature, and leave out anharmonicity, thermal expansion, the electrons' part and the spins' part.", "The k-points can move a metal's low modes far: in our tests a denser mesh raised one by half in one metal, and made a large imaginary one real in another.", "The spectrum is that of this magnetic state, and weak moments that the real metal lacks could hide an instability.", "An instability that the Fermi surface causes between the calculated wavevectors could be missed, as could a weak one to a uniform strain.", "The Debye temperature is that of a Debye spectrum with the same mean frequency, and can lie far from the usual one, which rests on the sound waves."], "caution": "The crystal's structure or ground state is in some doubt; see the notes after the results.", "structure": {"cell": {"a": 17.815}, "sites": [["Sr", "4a", 0, 0, 0], ["Sr", "4b", 0.5, 0.5, 0.5], ["Sr", "32f", 0.3705, 0.3705, 0.3705], ["Sr", "48h", 0, 0.1677, 0.1677], ["In", "24e", 0.2813, 0, 0], ["In", "32f", 0.19, 0.19, 0.19]], "relaxed_in": "r²SCAN", "starting_structure": "a calculated one from the Materials Project"}, "values": {"has_imaginary_modes": false, "highest_frequency_cm-1": 167, "optical_frequencies_at_gamma_cm-1": [26, 26, 26, 36, 37, 41, 41, 41, 42, 42, 43, 47, 47, 47, 54, 54, 54, 54, 54, 54, 56, 56, 56, 60, 60, 60, 64, 65, 65, 65, 66, 68, 68, 69, 72, 72, 72, 73, 73, 74, 75, 75, 75, 75, 77, 77, 77, 79, 79, 79, 79, 80, 82, 84, 85, 85, 86, 87, 87, 88, 88, 88, 89, 89, 89, 92, 92, 92, 93, 93, 93, 93, 93, 94, 94, 95, 95, 95, 95, 104, 104, 104, 104, 104, 105, 107, 108, 108, 108, 108, 108, 110, 115, 116, 118, 118, 118, 126, 126, 126, 137, 137, 137, 160, 167], "dispersion_cm-1": {"(ζ, 0, 0)": {"ζ = 0": [0, 0, 0, 26, 26, 26, 36, 37, 41, 41, 41, 42, 42, 43, 47, 47, 47, 54, 54, 54, 54, 54, 54, "…", 126, 137, 137, 137, 160, 167], "ζ = 1/2*": [18, 18, 29, 29, 29, 32, 34, 38, 39, 41, 44, 44, 45, 45, 47, 49, "…", 127, 136, 136, 138, 161, 166], "ζ = 1*": [31, 31, 32, 33, 33, 36, 36, 38, 38, 38, 44, 45, 47, 48, 49, "…", 132, 132, 139, 162, 165]}, "(ζ, ζ, 0)": {"ζ = 0": [0, 0, 0, 26, 26, 26, 36, 37, 41, 41, 41, 42, 42, 43, 47, 47, 47, 54, 54, 54, 54, 54, 54, "…", 126, 137, 137, 137, 160, 167], "ζ = 1/2*": [23, 26, 27, 32, 34, 36, 38, 38, 38, 40, 40, 42, 47, 47, 48, 50, "…", 135, 135, 138, 162, 165], "ζ = 1*": [29, 29, 33, 34, 34, 36, 36, 38, 38, 41, 43, 46, 47, 48, 49, 49, 50, 50, 52, 54, 54, "…", 132, 132, 132, 132, 138, 162, 165]}, "(ζ, ζ, ζ)": {"ζ = 0": [0, 0, 0, 26, 26, 26, 36, 37, 41, 41, 41, 42, 42, 43, 47, 47, 47, 54, 54, 54, 54, 54, 54, "…", 126, 137, 137, 137, 160, 167], "ζ = 1/4*": [15, 15, 26, 26, 27, 35, 36, 36, 38, 38, 41, 42, 47, 47, 47, 48, 49, "…", 127, 136, 136, 138, 161, 166], "ζ = 1/2*": [25, 26, 28, 29, 30, 30, 37, 38, 41, 41, 45, 47, 49, 49, 50, "…", 135, 135, 138, 164, 164]}}, "density_of_states": {"bin_width_cm-1": 10, "percent_of_modes": [0, 0, 2, 6, 6, 11, 11, 13, 12, 14, 8, 7, 3, 3, 0, 0, 2]}, "mean_frequency_cm-1": 80, "mean_frequency_by_element_cm-1": {"Sr": 81, "In": 79}, "debye_temperature_of_the_mean_frequency_K": 154, "widest_gap_cm-1": 21, "branch_groups": [{"branches": 106, "range_cm-1": [0, 139], "kinetic_energy_percent": {"Sr": 62, "In": 38}}, {"branches": 2, "range_cm-1": [160, 167], "kinetic_energy_percent": {"In": 91}}], "zero_point_energy_meV_per_atom": 15.0, "vibrational_free_energy_meV_per_atom": {"50 K": 13, "100 K": 4, "200 K": -31, "298 K": -78, "600 K": -266, "1000 K": -576}, "vibrational_entropy_J_per_K_mol_atoms": {"50 K": 11.0, "100 K": 24.6, "200 K": 40.8, "298 K": 50.5, "600 K": 67.8, "1000 K": 80.6}, "isochoric_heat_capacity_J_per_K_mol_atoms": {"50 K": 16.2, "100 K": 22.1, "200 K": 24.2, "298 K": 24.6, "600 K": 24.9, "1000 K": 24.9}, "isochoric_specific_heat_at_298_K_J_per_g_K": 0.25, "mean_on_site_force_constant_N_per_m": {"Sr": 37, "In": 50}, "rms_displacement_along_one_axis_at_298_K_Å": {"Sr": 0.145, "In": 0.134}, "rms_displacement_along_one_axis_at_0_K_Å": {"Sr": 0.052, "In": 0.047}}, "ground_state": {"method": "r²SCAN", "program": "dft", "energy_above_hull_meV_per_atom": 11, "magnetic_order": "antiferromagnetic"}, "notes_on_the_results": {"notes": ["The force constants are from frozen waves at Γ alone, on a superlattice that is at least 12 Å across.", "No wave that doubles the cell was calculated.", "The forces are those of its calculated antiferromagnetic order at 0 K.", "The dispersion's lines are in the reciprocal axes of the conventional cell, and run from Γ up to the wave that doubles the primitive cell. A point with * is interpolated, which is least sure for the lowest branches, and can make a real mode imaginary. The moments make some equivalent directions unlike. Each line is only one of those, and its indices don't say which. Only the lowest and the highest modes are listed, and … stands for the rest.", "The remaining notes are on the crystal's structure and ground state.", "DFT often gives a metal weak moments that the real one lacks, so this one's may not be real."]}, "run_times": {"this_property": ["r²SCAN single point (72 atoms, 32 k-points, spin-polarised): 9.2 min on 16 vCPUs (Intel Xeon).", "r²SCAN single point, 22 runs (72 atoms, 32 k-points, spin-polarised): 5.3 to 16 min each on 32 vCPUs, summing to 3.2 h.", "phonopy, phonon spectrum and thermal properties from given force constants (36 atoms): 3 s on 4 vCPUs (AMD EPYC).", "phonopy, phonon density of states from given force constants (36 atoms): 1 s on 4 vCPUs (AMD EPYC).", "phonopy, phonon dispersion from given force constants (36 atoms): 2 s on 4 vCPUs (AMD EPYC).", "Together these used 105 vCPU-hours."]}}